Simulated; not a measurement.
{"material": "amorphous Zr₇₀La₁₆Si₁₄ oxide", "nominal_atomic_percent": {"La": 5.48, "O": 65.75, "Si": 4.79, "Zr": 23.97}, "how_its_cells_were_made": "The learned potential PET-MAD-S 1.6 cooled 6 melts of about 101 atoms (starting temperature 3600 to 4100 K) at 78 to 90 K/ps, with its pressure corrected to DFT's, to 45% of their starting temperature, and then to 300 K in a few ps. VASP, in r²SCAN+rVV10 without spin, then relaxed each glass's atoms and volume at 0 K. Springs kept the hot anions from pairing. So fast a quench leaves more disorder than a real glass has, and the composition may really crystallise or unmix.", "cell": "Number 2 of 6. One cell's values scatter about the glass's.", "atoms_in_the_cell": {"La": 6, "O": 65, "Si": 4, "Zr": 24}, "structure": {"method": "A learned potential's quench, last relaxed in r²SCAN+rVV10 by our DFT code.", "cubic_cell_side_angstrom": 10.893, "positions_angstrom": {"La": [[3.28, 3.3, 2.91], [8.54, 10.3, 1.52], [8.68, 3.25, 0.14], [5.36, 2.18, 10.76], [1.4, 8.72, 0.14], [8.29, 6.98, 7.05]], "O": [[5.96, 6.01, 7.61], [3.58, 8.91, 7.09], [9.26, 10.28, 5.98], [5.17, 10.58, 4.74], [1.32, 9.92, 5.57], [7.88, 5.51, 0.87], [10.01, 8.91, 3.38], [4.62, 4.28, 0.92], [5.77, 6.44, 10.34], [10.62, 1.89, 9.99], [4.89, 6.95, 5.23], [6.61, 4.09, 9.37], [9.34, 3.91, 8.74], [4.65, 1.45, 2.17], [6.81, 3.42, 1.73], [3.0, 1.29, 7.02], [9.3, 6.63, 9.2], [8.22, 2.78, 4.01], [1.83, 9.48, 8.76], [5.38, 2.82, 4.46], [7.9, 7.96, 2.14], [9.78, 1.65, 1.77], [10.39, 3.94, 3.08], [3.58, 7.95, 10.54], [4.06, 4.89, 9.16], [7.47, 4.56, 6.16], [10.55, 4.67, 0.32], [3.04, 1.26, 4.45], [3.43, 8.78, 4.0], [1.67, 7.3, 5.19], [6.95, 1.4, 6.23], [8.87, 10.37, 8.6], [5.15, 9.66, 1.86], [1.31, 3.86, 8.8], [8.17, 7.57, 4.88], [10.72, 1.51, 4.31], [2.26, 4.96, 1.44], [0.19, 0.53, 7.45], [9.7, 6.29, 3.26], [2.42, 0.18, 10.69], [10.5, 8.65, 7.46], [4.59, 6.88, 1.79], [10.62, 10.28, 0.5], [7.71, 0.26, 3.56], [9.19, 2.35, 6.73], [3.64, 1.97, 9.27], [4.53, 5.09, 3.61], [3.33, 4.66, 6.22], [7.33, 8.87, 10.46], [1.57, 6.4, 10.34], [10.34, 7.32, 0.84], [1.17, 3.04, 6.42], [1.86, 10.27, 2.49], [6.97, 5.34, 3.79], [5.09, 10.22, 9.91], [1.8, 5.16, 3.89], [1.16, 6.36, 7.6], [6.71, 8.82, 7.24], [7.07, 1.51, 9.04], [1.66, 7.41, 2.41], [5.22, 3.18, 7.1], [10.1, 5.27, 5.86], [1.27, 2.21, 2.18], [7.14, 1.09, 1.0], [5.18, 0.02, 7.48]], "Si": [[5.66, 5.39, 9.06], [9.96, 10.18, 7.43], [8.88, 7.71, 3.45], [10.7, 2.36, 2.9]], "Zr": [[3.13, 3.39, 7.87], [6.83, 10.35, 8.67], [4.87, 1.38, 5.91], [3.36, 6.74, 3.64], [1.12, 8.91, 3.78], [6.61, 1.86, 2.93], [3.85, 10.57, 3.05], [3.41, 10.79, 8.76], [8.64, 1.06, 5.17], [1.6, 8.3, 7.1], [0.79, 1.01, 0.51], [0.13, 5.48, 9.36], [7.38, 2.97, 7.61], [0.41, 5.68, 1.94], [5.13, 8.85, 5.94], [5.45, 4.89, 5.54], [1.22, 5.23, 5.81], [1.44, 1.05, 5.65], [10.7, 2.54, 8.09], [6.12, 5.34, 1.95], [3.47, 5.87, 0.12], [8.77, 4.68, 4.41], [5.33, 8.53, 0.3], [8.53, 7.17, 0.11]]}}, "density": {"method": "The volume that VASP's r²SCAN+rVV10 gave after the learned potential's quench.", "known_error": "It was 4% from the measured density (root mean square) in 45 oxide glasses and dense films.", "g_per_cm3": 5.36}, "thermal_conductivity": {"method": "Calculated by the harmonic theory of Allen and Feldman, in r²SCAN+rVV10 without spin, by our plane-wave PAW DFT code. That relaxed the cell's atoms again at its volume, to 0.003 eV/Å, and found its force constants by perturbation theory, at 500 eV and Γ. They were interpolated to 4×4×4 wavevectors, with the long-ranged forces of the Born charges. A mode's diffusivity sums its couplings to the others by the heat flux, and we gave that sum's delta function a Gaussian's standard deviation of 1.1 meV, which is four spacings of the lower half of the modes. The modes have Bose–Einstein statistics, and the structure is frozen at every temperature. Anharmonicity, the long free paths of sound waves, any electrons' heat and a film's interfaces are left out.", "known_error": "It usually reads low, and it failed its check on films. For about 55 bulk oxide glasses at room temperature, it gave a median 0.8 of the measured value, and 0.65 to 1.1 for eight in ten. About a quarter of those were measured as diffusivities, which we multiplied by our own heat capacities. For 19 oxide and nitride films the median was 0.8 too, but that range was 0.5 to 1.6, and it predicted the changes between one laboratory's films no better than assuming none. In–Zn and In–Ga–Zn oxides read 0.45 to 0.75, and no oxide of Hf or Zr could be checked. Other temperatures are nearly unchecked, and the cold values can be much lower still, as Si₃N₄'s was at 100 K.", "at_300_k_w_per_m_k": 0.896, "along_x_y_and_z_at_300_k_w_per_m_k": [0.934, 0.889, 0.866], "by_temperature_w_per_m_k": {"100 K": 0.457, "150 K": 0.633, "200 K": 0.754, "250 K": 0.838, "300 K": 0.896, "400 K": 0.968, "500 K": 1.01, "600 K": 1.03}}, "dielectric_response": {"method": "Perturbation theory in r²SCAN+rVV10 by our DFT code, on a shifted 2×2×2 mesh, with the ions' part from the harmonic modes at Γ. One soft mode can dominate that part in a cell.", "known_error": "These weren't themselves checked against measurements. In 356 oxide cells both constants were a median 2% above those of a method in VASP, whose static constant erred by about 25% against measured oxides. That one was 1.6 to 1.8 times too high for five of nine films with much La or Zr, and only 0.4 to 0.6 of the four highest measured constants, those of Nb₂O₅, SrTa₂O₆, LaLuO₃ and a bismuth borate.", "electronic_dielectric_constant": 4.34, "static_dielectric_constant": 21.7, "mean_born_charges_e": {"La": 4.34, "O": -2.49, "Si": 3.5, "Zr": 5.07}}, "run_times": ["r²SCAN+rVV10 relaxation, perturbation theory with a field and Allen–Feldman sums in our DFT code (99 atoms): 710 s on 16 vCPUs (AMD EPYC)."]}